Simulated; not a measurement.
{"formula": "Cr3NbS8", "space_group": "R-3m", "property": "Bader charges", "method": {"name": "r²SCAN, with Bader's analysis of the density", "program": "our DFT code", "known_error": "In our tests on over 100 crystals, our DFT code's and VASP's mean charges of an element differed by 0.01 e in the median, and by about 0.3 e at most, in perchlorates, where our DFT code's match a calculation with all the electrons."}, "notes": ["A Bader charge is not an oxidation state: in a salt it's usually smaller, and in an alloy it also counts how the atoms share the space.", "Our own script averages the atoms' charges, and gives any maximum of the density on a bond between two like atoms of a non-metal or metalloid to those atoms.", "Electrons between the atoms, as in an electride, count as an atom's unless the density has a maximum there.", "The remaining notes are on the crystal's structure and ground state.", "Without a U, r²SCAN can turn an insulating sulfide or selenide with moments into a metal, as r²SCAN did GaV₄S₈ in our tests, though most such metals had no gap in HSE06 either.", "r²SCAN can give a metal moments that are too large, or that the real one lacks, and can choose the wrong order."], "values": {"mean_charges_e": {"Cr": 1.39, "Nb": 2.04, "S": -0.78}, "mean_basin_volumes_Å3": {"Cr": 9.3, "Nb": 11.6, "S": 23.4}}, "structure": {"cell": {"a": 6.913, "c": 16.404}, "sites": [["Cr", "9d", 0.5, 0, 0.5], ["Nb", "3a", 0, 0, 0], ["S", "6c", 0, 0, 0.2451], ["S", "18h", 0.1671, 0.8329, 0.5802]], "relaxed_in": "r²SCAN", "starting_structure": "a calculated one from the Materials Project"}, "ground_state": {"method": "r²SCAN", "program": "our DFT code", "energy_above_hull_meV_per_atom": 111, "magnetic_order": "ferromagnetic"}, "run_times": {"this_property": ["Our DFT code, r²SCAN single point with Bader charges (12 atoms, 484 k-points, spin-polarised): 25 s on 16 vCPUs (AMD EPYC)."]}}